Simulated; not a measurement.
{"formula": "BaAgSi", "space_group": "Immm", "property": "Bader charges", "method": {"name": "r²SCAN, with Bader's analysis of the density", "program": "our DFT code", "known_error": "In our tests on over 100 crystals, our DFT code's and VASP's mean charges of an element differed by 0.01 e in the median, and by about 0.3 e at most, in perchlorates, where our DFT code's match a calculation with all the electrons."}, "notes": ["A Bader charge is not an oxidation state: in a salt it's usually smaller, and in an alloy it also counts how the atoms share the space.", "Our own script averages the atoms' charges, and gives any maximum of the density on a bond between two like atoms of a non-metal or metalloid to those atoms.", "Electrons between the atoms, as in an electride, count as an atom's unless the density has a maximum there."], "values": {"mean_charges_e": {"Ba": 1.27, "Ag": -0.62, "Si": -0.65}, "mean_basin_volumes_Å3": {"Ba": 28.6, "Ag": 28.1, "Si": 27.6}}, "structure": {"cell": {"a": 4.534, "b": 7.687, "c": 9.675}, "sites": [["Ba", "4i", 0, 0, 0.2635], ["Ag", "4g", 0, 0.3055, 0], ["Si", "4h", 0, 0.3488, 0.5]], "relaxed_in": "r²SCAN", "starting_structure": "a calculated one from the Alexandria database"}, "ground_state": {"method": "r²SCAN", "program": "our DFT code", "energy_above_hull_meV_per_atom": 68, "magnetic_order": "none"}, "run_times": {"this_property": ["Our DFT code, r²SCAN single point with Bader charges (6 atoms, 540 k-points): 29 s on 4 vCPUs (Intel Xeon)."]}}